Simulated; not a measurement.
{"title": "The resistivity that dilute Mg adds to Rh", "method": "Plane-wave PAW DFT in our DFT code, at 570 eV with a Fermi–Dirac smearing of 0.1 eV. In a small cell of 64 sites, r²SCAN relaxed each defect from one or more shaken starts with no symmetry, and the lowest end was searched for lower electronic and magnetic states in each functional but LAK, which is run without spin, and only where r²SCAN finds no moment. A moment that gains under 0.01 eV is dropped. That form, and up to two within 0.2 eV of it, were then relaxed with their symmetry held in a large cell of 216 sites at the crystal's own lattice, which chose between them. The resistivity is that of a lone defect in the infinite metal, to all orders in the large cell's self-consistent potential (on 4×4×4 k-points), and is averaged over its equivalent sites and orientations. One at.% is one defect for each 100 of the crystal's atoms. PBEsol, RPBE and LAK take the same structure, scaled to their own volume of the crystal. It's the cold, dilute limit, with no phonons, clusters or Kondo effect, and with no spin–orbit coupling unless that is named.", "our tests": "In our r²SCAN tests on about ten symmetric defects in six good metals, a denser mesh or a smearing of 0.04 eV changed the resistivity by at most 2%, and a cell of half the size by at most 4% (or 5% for one very weak scatterer). On 28 impurities' places, about twice as many fresh starts of the same kinds found nothing lower by more than about 0.01 eV, but other kinds of start often did. The functionals' spread is no bound on the error. Where H, B, C, N, O, F, P, S, Cl or Ar stands for a host atom, it was also searched from farther off that site. That found a lower form or pair at about one site in five, as their records say. Other guests had that search only in a few roomy hosts. About 600 of the searched sites also had a wider search in VASP, which led to a still lower form or pair at about 4% of them, so some of the rest probably have one too.", "lab check": "This method passed its lab check on elemental metals. The main method differed from the measured residual resistivities of 67 solutes and vacancies, in 12 elemental metals, by 30% on average, where our limit for passing is 35%. The 6 vacancies were off by a factor of 1.6 on average (5 too high), and the 12 solutes in cobalt by a factor of 1.6 on average (11 too low). The worst was a magnetic solute, too low by a factor of 4.9 in r²SCAN, but within a quarter in three other functionals. The main method differed from 6 less certain values, among them Ru's only two, by a factor of 2.3 on average. We found no measurement for Rh, Ir or a compound.", "host": {"formula": "Rh", "structure": "fcc", "space group": "Fm-3m (225)", "a, b and c in r²SCAN, Å": [3.802, 3.802, 3.802]}, "defects": [{"defect": "Mg on the Rh site", "the added resistivity in the dilute limit, in µΩ·cm per at.%, as a mean over directions": {"r²SCAN": 3.06, "PBEsol": 3.1, "RPBE": 3.11, "LAK": 3.06}, "the methods' range, as % of their mean": 2, "that resistivity from the small cell, in r²SCAN": {"relaxed": 3.06, "with the host's atoms left on their sites": 3.05}, "the relaxed defect, in r²SCAN": {"nearest atoms' distances from it, Å (and those of their sites in the perfect crystal)": ["12 Rh at 2.70 (2.69)"], "largest move of a host atom, Å": 0.02, "swelling of the crystal at a fixed number of sites, Å³, from the stress": 1.7, "Bader charge, e": 1.62}, "search": {"starts": 1}}], "series": ["The resistivity of Mg in place of an atom in conductors for wiring", "The resistivity of foreign atoms on the Rh site of Rh"], "structures, in r²SCAN": {"crystal": {"primitive vectors, Å": [[0.0, 1.9011, 1.9011], [1.9011, 0.0, 1.9011], [1.9011, 1.9011, 0.0]], "atoms, Å": ["Rh 0 0 0"], "supercell, in primitive vectors": [[6, 0, 0], [0, 6, 0], [0, 0, 6]]}, "Mg on the Rh site": {"place in the crystal, Å": [0.0, 0.0, 0.0], "nearest atoms, from there": ["Mg 0 0 0", "Rh 1.912 1.912 0", "Rh -1.912 -1.912 0", "Rh 1.912 0 1.912", "Rh 0 -1.912 1.912", "Rh -1.912 0 -1.912", "Rh 0 1.912 -1.912", "Rh 0 1.912 1.912", "Rh -1.912 0 1.912", "Rh -1.912 1.912 0", "Rh 0 -1.912 -1.912", "Rh 1.912 0 -1.912", "Rh 1.912 -1.912 0", "Rh 0 0 3.786", "Rh 0 3.786 0", "Rh -3.786 0 0", "Rh 3.786 0 0", "Rh 0 -3.786 0", "Rh 0 0 -3.786"]}}, "run_times": ["r²SCAN relaxation of the perfect crystal in our DFT code (1 atoms): 4 s on 8 vCPUs (AMD EPYC).", "r²SCAN relaxations from several starts, without symmetry, in our DFT code (64 atoms): 641 s on 16 vCPUs (AMD EPYC).", "r²SCAN search for lower electronic states in our DFT code (64 atoms): 371 s on 16 vCPUs (AMD EPYC).", "PBEsol stresses of the perfect crystal, for its volume, in our DFT code (1 atoms): 6 s on 8 vCPUs (AMD EPYC).", "PBEsol search for lower electronic states in our DFT code (64 atoms): 139 s on 16 vCPUs (AMD EPYC).", "RPBE stresses of the perfect crystal, for its volume, in our DFT code (1 atoms): 6 s on 8 vCPUs (AMD EPYC).", "RPBE search for lower electronic states in our DFT code (64 atoms): 203 s on 16 vCPUs (Intel Xeon).", "r²SCAN relaxation in our DFT code (216 atoms): 100 s on 16 vCPUs (AMD EPYC).", "r²SCAN residual resistivity in our DFT code, 3 runs (64 to 216 atoms): 40 to 1,147 s each on 16 vCPUs (AMD EPYC, Intel Xeon).", "PBEsol residual resistivity in our DFT code (216 atoms): 290 s on 16 vCPUs (AMD EPYC).", "RPBE residual resistivity in our DFT code (216 atoms): 295 s on 16 vCPUs (AMD EPYC).", "LAK stresses of the perfect crystal, for its volume, in our DFT code (1 atoms): 7 s on 8 vCPUs (AMD EPYC).", "LAK residual resistivity in our DFT code (216 atoms): 490 s on 16 vCPUs (AMD EPYC).", "r²SCAN single point on the perfect supercell in our DFT code, 2 runs (64 to 216 atoms): 8 to 53 s each on 16 vCPUs (AMD EPYC).", "PBEsol single point on the perfect supercell in our DFT code (216 atoms): 42 s on 16 vCPUs (AMD EPYC).", "RPBE single point on the perfect supercell in our DFT code (216 atoms): 40 s on 16 vCPUs (AMD EPYC).", "r²SCAN stresses of the perfect crystal, for its volume, in our DFT code (1 atoms): 9 s on 8 vCPUs (AMD EPYC)."]}